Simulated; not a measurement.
{"formula": "AlPSe2S2", "space_group": "P222", "property": "Raman spectrum", "method": {"name": "harmonic modes at Γ, from force constants by displacements in r²SCAN+rVV10, and Born charges and Raman tensors by perturbation theory in r²SCAN, with Placzek's formula for a powder's areas at 532 nm and 300 K, off resonance", "program": "The DFT code, with our own scripts for the modes, their symmetries and their areas", "known_error": "In our tests on 40 insulators, half of 110 measured Raman lines were met within 1.4%, and nine in ten within 7%; the line of largest area was the one that is measured strongest in 8 of 10 crystals (whose spectra we took from memory), and no efficiency was set against a measured one."}, "notes": ["Strongest means of largest area. Widths aren't calculated, and a narrow line may stand taller.", "Only a few kinds of bond are examined in naming a mode's motion, so it may also stretch others.", "Polar modes are given at their transverse frequencies, with only the Raman area that is scattered within about 15 cm⁻¹ of those. Their longitudinal and oblique waves scatter at other frequencies, and are left out of the lines, the total and the shares.", "Stability away from Γ wasn't calculated.", "The remaining notes are on the crystal's structure and ground state.", "The gap in r²SCAN+rVV10 is typically 20 to 30% too narrow, by our tests."], "caution": "Some of these results are doubtful; see the notes after them.", "values": {"lines_allowed_by_symmetry": 33, "strongest_line_cm-1": 241, "strongest_line_percent_of_area": 30, "strongest_line_efficiency_1e-9_per_cm_per_sr": 820, "total_efficiency_1e-9_per_cm_per_sr": 2700, "lines": [{"frequency_cm-1": 25, "symmetry": "B3", "area_percent_of_strongest": null, "kinetic_energy_and_motion": "S 70%, Se 16%"}, {"frequency_cm-1": 39, "symmetry": "B2", "area_percent_of_strongest": null, "kinetic_energy_and_motion": "S 44%, Se 28%"}, {"frequency_cm-1": 49, "symmetry": "B1", "area_percent_of_strongest": null, "kinetic_energy_and_motion": "S 43%, Se 29%"}, {"frequency_cm-1": 60, "symmetry": "B2", "area_percent_of_strongest": "<1", "kinetic_energy_and_motion": "Se 97%"}, {"frequency_cm-1": 71, "symmetry": "B3", "area_percent_of_strongest": 11, "kinetic_energy_and_motion": "S 46%, Se 40%"}, {"frequency_cm-1": 86, "symmetry": "B1", "area_percent_of_strongest": "<1", "kinetic_energy_and_motion": "Se 82%"}, {"frequency_cm-1": 89, "symmetry": "B3", "area_percent_of_strongest": "<1", "kinetic_energy_and_motion": "Se 60%, S 27%"}, {"frequency_cm-1": 92, "symmetry": "A", "area_percent_of_strongest": 51, "kinetic_energy_and_motion": "Se 100%"}, {"frequency_cm-1": 122, "symmetry": "B3", "area_percent_of_strongest": 34, "kinetic_energy_and_motion": "Se 85%"}, {"frequency_cm-1": 123, "symmetry": "B1", "area_percent_of_strongest": 10, "kinetic_energy_and_motion": "Se 73%"}, {"frequency_cm-1": 139, "symmetry": "A", "area_percent_of_strongest": 33, "kinetic_energy_and_motion": "S 100%"}, {"frequency_cm-1": 143, "symmetry": "B2", "area_percent_of_strongest": 3, "kinetic_energy_and_motion": "S 67%, Al 27%"}, {"frequency_cm-1": 145, "symmetry": "B1", "area_percent_of_strongest": 2, "kinetic_energy_and_motion": "S 53%, Al 29%"}, {"frequency_cm-1": 199, "symmetry": "A", "area_percent_of_strongest": 3, "kinetic_energy_and_motion": "Se 100%"}, {"frequency_cm-1": 201, "symmetry": "B2", "area_percent_of_strongest": 4, "kinetic_energy_and_motion": "Se 91%"}, {"frequency_cm-1": 210, "symmetry": "B2", "area_percent_of_strongest": 3, "kinetic_energy_and_motion": "S 74%, P 21%"}, {"frequency_cm-1": 214, "symmetry": "B1", "area_percent_of_strongest": 1, "kinetic_energy_and_motion": "S 73%, P 22%"}, {"frequency_cm-1": 241, "symmetry": "A", "area_percent_of_strongest": 100, "kinetic_energy_and_motion": "Se 100%"}, {"frequency_cm-1": 307, "symmetry": "B1", "area_percent_of_strongest": "<1", "kinetic_energy_and_motion": "Al 61%, Se 23%, P 16%"}, {"frequency_cm-1": 317, "symmetry": "B3", "area_percent_of_strongest": "<1", "kinetic_energy_and_motion": "Al 61%, Se 22%, P 17%"}, {"frequency_cm-1": 340, "symmetry": "B3", "area_percent_of_strongest": 7, "kinetic_energy_and_motion": "S 72%, Al 16%"}, {"frequency_cm-1": 352, "symmetry": "A", "area_percent_of_strongest": 3, "kinetic_energy_and_motion": "S 100%"}, {"frequency_cm-1": 363, "symmetry": "B2", "area_percent_of_strongest": "<1", "kinetic_energy_and_motion": "Al 52%, P 33%, Se 16%"}, {"frequency_cm-1": 391, "symmetry": "B1", "area_percent_of_strongest": 1, "kinetic_energy_and_motion": "S 51%, Al 39%"}, {"frequency_cm-1": 401, "symmetry": "B2", "area_percent_of_strongest": 2, "kinetic_energy_and_motion": "S 50%, Al 39%"}, {"frequency_cm-1": 424, "symmetry": "A", "area_percent_of_strongest": 58, "kinetic_energy_and_motion": "S 100%"}, {"frequency_cm-1": 441, "symmetry": "B1", "area_percent_of_strongest": "<1", "kinetic_energy_and_motion": "P 65%, Se 21%"}, {"frequency_cm-1": 447, "symmetry": "B3", "area_percent_of_strongest": "<1", "kinetic_energy_and_motion": "P 39%, Al 33%, S 22%"}, {"frequency_cm-1": 454, "symmetry": "B3", "area_percent_of_strongest": "<1", "kinetic_energy_and_motion": "P 53%, Al 23%"}, {"frequency_cm-1": 489, "symmetry": "B2", "area_percent_of_strongest": 1, "kinetic_energy_and_motion": "P 55%, Al 36%"}, {"frequency_cm-1": 563, "symmetry": "B1", "area_percent_of_strongest": "<1", "kinetic_energy_and_motion": "P 48%, S 41%; stretches P–S"}, {"frequency_cm-1": 573, "symmetry": "B2", "area_percent_of_strongest": "<1", "kinetic_energy_and_motion": "P 48%, S 39%; stretches P–S"}, {"frequency_cm-1": 590, "symmetry": "B3", "area_percent_of_strongest": "<1", "kinetic_energy_and_motion": "P 44%, Al 28%, S 27%; stretches P–S"}], "optical_modes_by_where_symmetry_allows_them": {"Raman": "6A", "Raman and infrared": "9B1 + 9B2 + 9B3"}, "mean_electronic_permittivity": 4.28}, "structure": {"cell": {"a": 5.672, "b": 5.939, "c": 9.637}, "sites": [["Al", "1a", 0, 0, 0], ["Al", "1f", 0.5, 0, 0.5], ["P", "1b", 0.5, 0, 0], ["P", "1h", 0.5, 0.5, 0.5], ["Se", "4u", 0.275, 0.2716, 0.3749], ["S", "4u", 0.2748, 0.1989, 0.8847]], "relaxed_in": "r²SCAN+rVV10", "starting_structure": "a calculated one, made by putting other elements into a structure from the Materials Project or the Crystallography Open Database and relaxing it with the learned potential PET-OMat"}, "ground_state": {"method": "r²SCAN+rVV10", "program": "dft", "energy_above_hull_meV_per_atom": 35, "magnetic_order": "none"}, "notes_on_the_results": {"notes": ["Its lines under 50 cm⁻¹ aren't counted among the strongest, in the shares or in the efficiencies. They lie close to the laser's own line, and their areas go nearly as the inverse square of an unsure frequency. As calculated, and in percent of the strongest line above 50 cm⁻¹, those areas are 37 at 25, under 1 at 39 and under 1 at 49 cm⁻¹.", "In the vibration at 241 cm⁻¹, with the largest move of an atom taken as 0.1 Å, the first-order changes of length include +0.09 Å for P–Se (2.22 Å long) and +0.06 Å for Al–Se (2.38 Å long).", "With a least direct gap of only 2.13 eV in r²SCAN+rVV10, the Raman strengths are rough, and in our test a gap of 1.2 eV gave ZnO the wrong strongest line. They grow fast as a gap narrows, so any error in the gap shows in them, and a laser of 2.33 eV that is near the real gap, or above it, gives other strengths, by resonance.", "The remaining notes are on the crystal's structure and ground state.", "The crystal's relaxation moved far from the starting structure."]}, "run_times": {"this_property": ["r²SCAN+rVV10 finite-difference Γ-point phonons with their ground state (12 atoms, 48 k-points): 8 s on one H100 GPU.", "r²SCAN DFPT permittivity and Born charges with their ground state (12 atoms, 48 k-points, further k-points of its own for the field's response): 46 s on 4 vCPUs (Intel Xeon 6975P-C).", "r²SCAN DFPT Raman tensors and χ⁽²⁾ with their ground state (12 atoms, 48 k-points, further k-points of its own for the field's response): 49 s on 16 vCPUs (AMD EPYC).", "Together these used 16 vCPU-minutes and 8 s of an H100."]}}